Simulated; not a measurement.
{"formula": "SrRh2Sb", "space_group": "R-3m", "property": "Mössbauer parameters", "of": {"nucleus": "121Sb"}, "method": {"name": "r²SCAN", "program": "dft", "known_error": "In our tests its isomer shifts missed 16 measured ones by 0.5 mm/s on average, and its quadrupole couplings missed 83 measured ones of various elements, three of them Sb's, by 10% in the median."}, "notes": ["The parameters are for atoms at rest. Velocities are for the γ ray of 37.13 keV. The coupling is eQVzz, for the ground level's tabulated quadrupole moment Q of −543 mb (Stone, IAEA, INDC(NDS)-0833, 2021).", "The isomer shift is against InSb, from the density at the nucleus by a straight line that is fitted to the measured shifts of 16 sites. In our tests that line put InSb itself at +0.47 mm/s, and not at zero. How well it ranks similar crystals hasn't been tested.", "Spin–orbit coupling is left out, which can move the gradients at and beside Sb. In our tests it moved some heavy elements' by next to nothing, and Bi's in Bi₂Se₃ by over half."], "structure": {"cell": {"a": 4.497, "c": 15.854}, "sites": [["Sr", "3a", 0, 0, 0], ["Rh", "6c", 0, 0, 0.1954], ["Sb", "3b", 0, 0, 0.5]], "relaxed_in": "r²SCAN", "starting_structure": "a calculated one from the Alexandria database"}, "values": {"sites": {"Sb": {"isomer_shift_mm_per_s": 2.46, "quadrupole_coupling_mm_per_s": -5.45, "Vzz_1e21_V_per_m2": 12.4, "asymmetry": 0, "Vzz_axis": "along c"}}}, "ground_state": {"method": "r²SCAN", "program": "dft", "energy_above_hull_meV_per_atom": 53, "magnetic_order": "none"}, "notes_on_the_results": {"notes": ["By Löwdin's projections, Sb's valence shell holds 1.43 s and 3.45 p electrons, of which the p orbital along the axis of Vzz holds 1.18 electrons, and the two across it 1.14 each on average. These counts move charge from anions to cations, so they compare only between sites with like neighbours, and to about 0.03 electron. In our tests an imbalance of under 0.2 electron followed the gradient poorly. In a few test crystals an s electron was worth about −19 mm/s of shift, and a p electron +1."]}, "run_times": {"this_property": ["r²SCAN single point with electric field gradients, 2 runs (4 atoms): 19 s (5,324 k-points) and 42 s (12,800 k-points) on 16 vCPUs (Intel Xeon).", "r²SCAN single point (4 atoms, 2,560 k-points): 40 s on 4 vCPUs (Intel Xeon).", "Together these used 19 vCPU-minutes."]}}